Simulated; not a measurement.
{"film": "Ti5Si3", "face": "Ti₅Si₃(0001)", "precursor": "TiCpCl3", "co_reactants": ["Si2H6"], "abbreviations": {"CpH": "cyclopentadiene, C5H6", "Cp": "cyclopentadienyl, C5H5"}, "about": "A calculated cycle of thermal atomic layer deposition (ALD), in growth on one face of the film itself, so it says nothing of nucleation on another material. Its values are calculated, and use a measurement only where they say so. The precursor and the process may never have been tried, and volatility wasn't calculated. * marks an adsorbed species, (g) a gas and (s) a solid. Formulas show which atoms are joined, and no multiple bonds.", "caveat": "In rev-vdW-DF2's tests of this slab with Cl, CO and an adatom, a finer k-mesh than the energies' moved an energy of adsorption by up to 0.005 eV (0.2%), and more held layers by 0.08 eV (3.8%), where the percentages are of those energies' mean size. The moments lie in the slab's held underside, and the calculated crystal has none. They vary by a few μB a cell with the method and the k-mesh, at little cost in energy. r²SCAN+rVV10 would make the clean slab a stronger magnet, and 10 meV an atom lower than without spin, but that state isn't used.", "series": ["Thermal ALD on Ti₅Si₃(0001) with Si2H6, in which the metal's precursor changes", "Thermal ALD on Ti₅Si₃(0001) from TiCpCl3, in which the co-reactant changes", "Thermal ALD from TiCpCl3 and Si2H6, in which the film or its face changes"], "conditions": "TiCpCl3 at 10 Pa for 2 s, then Si2H6 at 100 Pa for 10 s, each followed by 5 s in vacuum.", "method": {"slab": "The slab was cut from the crystal at rev-vdW-DF2's lattice (a = 7.444, c = 5.105 Å), and is 7.7 Å thick, with its lowest 53% of atoms held and Si and Ti outermost. In rev-vdW-DF2 it had the lowest surface energy of 13 endings of 3 low-index faces that aren't polar, each in its smallest cell, at chemical potentials midway between those of the film's equilibria with its two neighbouring solids. It's a magnet in rev-vdW-DF2, with up to 0.3 μB on an atom, and the learned potentials that proposed its structures take no spin.", "dft": "Plane-wave PAW DFT in our DFT code. Each adsorbed fragment and each step was calculated alone on a slab about 11 to 14 Å wide. Learned potentials proposed poses and paths, and rev-vdW-DF2 gave the structures and the adsorbates' harmonic vibrations. r²SCAN+rVV10, optB88-vdW and RPBE are single points on those. optB88-vdW is close kin to rev-vdW-DF2, so their agreement shows little. RPBE has no dispersion, and can leave a molecule unbound on those structures, which acts as a false barrier to its landing, so its kinetics means little for bulky precursors. r²SCAN+rVV10 would make this slab a magnet, so for states with a moment it ran without spin, and rev-vdW-DF2's change with spin was added. ", "network": "The steps were listed by rule: the loss of each ligand, the scissions of small fragments, chosen transfers of H and of ligands, and the ways to volatile products. A step outside that list may be faster. A metal complex or silane that any of our cycles doses is taken only in the pose in which it lands, even where a step makes it on the face. Some have a form that is lower by 0.2 to about 2 eV, so such a step can be far too slow. A larger ligand breaks down only by the one or two routes that a rough search with the learned potential PET-MAD found easiest, and takes H in one order. That choice matters: for one Ru precursor, adding other cycles' carbon fragments cut the growth 7 to 600 times, and the precursor's own deposition thousands of times.", "rates": "Harmonic transition-state theory, on the adsorbates' own modes less a saddle's lowest, with those under 50 cm⁻¹ raised to that, and ideal gases with their full entropy. There's no tunnelling, and equivalent paths count once. Diffusion and a molecule's landing in its adsorbed state are assumed to have no barrier. An atom joins or leaves a solid, with no barrier, as a bare adatom. On a flat face a lone one usually lies well above the solid, so the last ligand may leave more easily at a real step or island. A metal atom can also do so with one of the face's O, as at a kink, and in a further run with one halogen. Either can give etching, which may or may not be real. Where DFT's layers of a compound film's own elements, or of Al or Zn, gather into islands, atoms also pass straight between those and the solids, which can speed etching as well as growth, though a step's values are a lone adatom's. Other atoms first have to leave theirs.", "simulation": "Our own mean-field rate equations, with 15 sites a nm² and nothing fitted to measurements, ran from the clean face for up to 100 cycles. Residues can go on building up for thousands, so even a growth that isn't marked as still changing may later fall, or stop. By-products never return, one with a metal, Si or B but no C or H leaves no faster than its vapour pressure in that functional allows (where it isn't also a reactant, and the calculated solids and 100 Pa of O2 can make it up; RPBE's is often many powers of ten above the others', and can give false etching), and the face keeps its structure. In a cycle, residues stay on top and block the face, and a solid that their chemical potentials favour is only noted. The precursor was also run by itself, on the steps that all its cycles on this face share, and once more with its metal's carbides, nitrides, oxides and phosphides free to grow and one atomic layer of the film within reach. Any carbon of its own can also become graphite, with no barrier, in a third such run, and in no other. In those three its own O, and its N except on a nitride, are crowded as its other fragments are. No other solid has a surface of its own, so the model can miss the growth of an oxide that ends a real window. The cycles ended sooner only where they repeated exactly, or were very slow to integrate. Any others are marked as still changing if their deposit varied by over 5% plus 0.005 atoms a nm² in the last 30, unless they swing. A swing's mean can depend on the time steps. The metal and each calculated compound of the film's two elements can grow, with no barrier to nucleation or to mixing, though a bare metal atom reaches a compound only through its pure solid, and one atomic layer of the earlier film can react in each cycle, or in the whole of a reactant's run by itself. Many windows rest on that depth. Si or B that nothing takes up stays adsorbed, so its dose limits itself by assumption. Bare foreign adatoms that are under 1e-20 a site name no solid, unless the face also holds islands of them, or bare carbon chains.", "crowding": "A fragment's binding weakens as in DFT's layers of it, or of one with the same two or more atoms other than H, and steeply beyond the densest, which a small cell can make too sharp for a large ligand. Any other, and NH3, is raised by the layer's spreading pressure times its van der Waals footprint, and if it's volatile by at most its binding. Any attraction in DFT's layers is left out, unless single atoms gather into islands. A gas with a calculated vapour pressure counts as volatile above 1e-4 Pa, a sharp switch that can itself start or stop the growth. Only this cycle's own layers lend their curves, so another cycle on this face may crowd the same fragment differently. A molecule that may lie on top of the layer takes almost no room, so one that evaporates slowly can pile up past a layer. A metal complex's saddle is raised as its reactants are, and any other by the mean of its two sides. There are no hydrogen bonds between unlike species, so NH3 and H2O are hindered too much. In 5678 of our rev-vdW-DF2 calculations of a fragment or a saddle in a layer of another, made after this rule was chosen, the mean rise was 0.52 eV, and 0.80 eV by this rule, whose mean error was 0.50 eV (77% of the rises' mean size). 40% of those layers were of O, CO, Cl or F, and 75% on pure metals. A full layer can jam, since a step's products need their whole size in it, which can give a false lack of growth. Growth can be very sensitive to those sizes: making one residue 7% smaller cut one cycle's a hundredfold, and giving fragments that differ only in H their own sizes, in place of one, moved some onsets by over 200 K, in several functionals alike. The model also assumes that H crowds only H, that bare metal atoms crowd only each other, that a co-reactant's own O, N, halogen, Si, B, Al or Zn species crowd only each other (but for O beside a halide or oxide precursor), and that all the rest crowd each other. In DFT's layers those groups do crowd each other. The assumption stands in for a real layer's defects and for reactions on top of it, so the groups' amounts can add up to more than a real face holds. One further run has a single group. Where a layer was calculated in two cells, and its lone fragment binds more strongly in the wider one than in the narrower, that gain is left out, as is any smaller repulsion."}, "checks_against_measurements": ["This model missed our pass mark against published processes (70% of each outcome right, and temperatures within 50 K, better than guessing their median and 75% in order). So did an earlier version, whose cases guided its changes. It ran at its own doses, on flat faces, and is fitted to no case, but wasn't built blind to any. Growth counted, self-limited or not, at any temperature that the paper tried, unless one foreign solid stayed favoured. The figures are rev-vdW-DF2's. Its new cases are too few for a pass. Of 6 processes that grew the metal, it grew it in 3, but all of those are just old cases with one more dose. In 6 that grew an oxide or a nitride, it grew no metal, but nothing else either. For 7 precursors, its temperatures of decomposition were a mean 219 K from the published ones (42% of the absolute temperature; +162 K with its sign), or 120 K (23%; +40 K) if their carbon can become graphite, against 85 K for guessing their median. Many of the published ones are only upper bounds, and one is disputed. On the old cases, which are no test of the changes, it grew the metal in 19 of the 24 that did (RPBE in 4, and rev-vdW-DF2 in 2 if every adsorbate crowds every other), and wrongly in 3 of the 11 that didn't. It was off by 78 K (16%; +58 K) in 18 lowest reported temperatures of growth, against 47 K for guessing, and by 267 K (50%; +255 K) in 8 of decomposition, or 126 K (24%; +37 K) with graphite, against 86 K. Temperatures outside 50 to 650 °C count as those ends, and without graphite 9 of the 15 precursors didn't decompose below 650 °C. Most of the processes that grew the metal burn the ligands of Ru, Rh or Ir, and none confirms the model's growth from a chloride, or of a silicide or an aluminide.", "The model also missed our pass mark on published processes for Co, Cu, Ni, Pt, W and four nitrides, with no silicide or aluminide among them. They were listed beforehand, but the model was then changed after runs on closely related cycles, and a few weren't calculated. In rev-vdW-DF2 it grew the metal in 13 of 15 that did (7 if every adsorbate crowds every other, and 4 in RPBE), though two of those were only a Cu precursor's own decomposition. The count stayed at 13 until more of nitrogen's steps were added, which made it 14, but that came after these results had been seen, so the gain is no test. It grew the metal in just 2 of 12 more that had been set aside as poorer tests. It grew a conducting nitride in 2 of 10 that did, and only from 450 °C. Of 28 that gave an oxide, another nitride or nothing, it wrongly grew the conductor in 11 (4 with that crowding), and nothing in 14. With O₂ or O₃ as the only co-reactant, all 12 processes of Co, Cu, Ni and W really gave oxides, but it gave the metal in 7. It was off by a mean 122 K (23% of the absolute temperature; +89 K with its sign) in 11 lowest reported temperatures of growth, most of all on the nitrides, against 79 K for guessing their median. In 11 temperatures of decomposition, many only bounds and none on Cu or Ni, it was off by 264 K (51%; +264 K), or 135 K (26%; +84 K) with graphite, against 66 K. Those figures count as 650 °C the 2 that didn't grow below that, and the 7 that didn't decompose (1 with graphite).", "Against the tabulated enthalpies of 26 whole reactions of 12 precursors (halides, carbonyls and RuO₄), for each molecule of precursor, the mean absolute error was 1.57 eV (47% of the mean size) in rev-vdW-DF2, 1.59 (47%) in r²SCAN+rVV10, 1.94 (57%) in optB88-vdW and 1.76 (52%) in RPBE. Every one was too far uphill in every method, so the methods' spread doesn't show this error. VASP repeated three of them in all but RPBE, and was a further 0.05 to 0.36 eV uphill (2% to 13% of the error). In rev-vdW-DF2, 93 differences between them of over 0.3 eV (5.1 on average) were 15% off, and 95% had the right sign. So rev-vdW-DF2 missed our pass mark (0.5 eV and 15%). For 3 that burn two precursors' ligands, the mean absolute error was 5.53 eV (8.9% of the mean size) in rev-vdW-DF2, 4.46 (7.1%) in r²SCAN+rVV10, 5.67 (9.1%) in optB88-vdW and 4.88 (7.8%) in RPBE. So rev-vdW-DF2 missed our pass mark (the same).", "Against 15 barriers of small molecules on Ru, Rh, Ir and NiAl, derived from measurements (three are those of functionals that match molecular beams, one of them RPBE), the mean absolute error was 0.41 eV (46% of the mean size) in rev-vdW-DF2, 0.50 (55%) in r²SCAN+rVV10, 0.35 (39%) in optB88-vdW and 0.16 (18%) in RPBE. On average rev-vdW-DF2 put the 7 from the gas 0.56 eV (77%) too low, the 5 splittings on the surface 0.29 eV (31%) too low and the 3 recombinations 0.28 eV (22%) too high. In rev-vdW-DF2, 29 differences between them of over 0.2 eV (0.87 on average) were 58% off, and 86% had the right sign. So rev-vdW-DF2 missed our pass mark (0.2 eV and 25%, with differences under 50% off and 85% right in sign). RPBE met it. Trends between faces are barely tested. No measured case had a halogen, a precursor or a large ligand, or was on Mo or a silicide.", "Against 9 binding energies of H, O and small molecules on Ru, Rh and Ir, derived from measurements, the mean absolute error was 0.33 eV (29% of the mean size) in rev-vdW-DF2, 0.49 (43%) in r²SCAN+rVV10, 0.33 (29%) in optB88-vdW and 0.29 (25%) in RPBE. In rev-vdW-DF2, all of them were too strong. RPBE's error is mostly that of NH₃ and two alkanes, which it binds too weakly or not at all. In rev-vdW-DF2, 7 differences between them of over 0.2 eV (0.61 on average) were 25% off, and 100% had the right sign. So rev-vdW-DF2 missed our pass mark (0.2 eV and 25%, with differences under 50% off and 85% right in sign). Trends between faces are barely tested. No measured case had a halogen, a precursor or a large ligand, or was on Mo or a compound."], "this_network": {"fragments": 70, "steps": {"with a saddle": 85, "with no saddle on their lowest proposed path": 9, "with an estimated top": 6, "dropped, since a fragment of theirs falls apart by itself": 1}, "layers": 14}, "how_steps_are_given": "Each functional's list is the reaction energy and the barrier (electronic, in eV), and log10 of the rate constant per second at 200, 300 and 400 °C. All are for the bare face, and count from reactants that lie apart, so crowding changes them. A rate is the constant times each reactant's coverage, and a landing's is for one site at its dose's pressure. The bonds and the prefactor are rev-vdW-DF2's, and the prefactor goes with the electronic barrier at 300 °C. The lists of fastest steps rank only scissions, chosen transfers and desorption, and not additions or most other reverse steps, which may be faster.", "cycle": {"simulation": "rev-vdW-DF2's at 400 °C", "outcome": "no growth of Ti5Si3, with solid SiC favoured", "route": "A closed route for one unit of film, which doesn't run at any useful rate. It's pieced together from the commonest steps in any of that simulation's cycles, with a preference for taking up a co-reactant and for ordinary by-products.", "net": {"reaction": "5 TiCpCl3(g) + 31/2 Si2H6(g) → Ti5Si3(s) + 5 cyclo[CH(SiH3)CHCHCHCH](g) + 15/2 SiCl2(g) + 8 H2(g) + 31/2 SiH4(g)", "electronic energy, and free energy at 200, 300 and 400 °C with each gas at 1 bar, in eV": {"rev-vdW-DF2": [14.23, 4.41, 2.59, 0.81], "r²SCAN+rVV10": [17.51, 7.69, 5.87, 4.09], "optB88-vdW": [15.13, 5.31, 3.49, 1.71], "RPBE": [14.38, 4.56, 2.74, 0.96]}, "agreement": "The functionals agree on the sign at 300 °C, where they differ by up to 3.28 eV, or 89% of its mean size.", "by_other_methods": {"about": "Enthalpy at 298 K, partly from measurement. The gases and the solid's free atoms are in each method, in Gaussians, with rev-vdW-DF2's vibrations. The atoms condense by their elements' measured enthalpies of sublimation (CRC Handbook, 2000), and a compound forms from its elements in rev-vdW-DF2. It has no spin–orbit coupling, whose lowering of a heavy atom would put deposition further downhill. No rate or simulation uses it. Against the tabulated enthalpies of 12 reductions of gaseous halides and oxides by H₂, the mean absolute error was 0.46 eV (20% of the mean size) in ωB97M-V, 0.55 (23%) in ωB97M(2) and 0.35 (15%) in CCSD(T). So ωB97M-V missed our pass mark (0.5 eV and 15%). On the 26 reactions by which the slabs' methods were checked, the mean absolute error was 0.72 eV (21% of the mean size) in ωB97M-V, 0.85 (25%) in ωB97M(2) and 0.32 (9.4%) in CCSD(T). On the 3 that burn ligands, the mean absolute error was 1.68 eV (2.7% of the mean size) in ωB97M-V, 1.68 (2.7%) in ωB97M(2) and 0.32 (2.1%) in CCSD(T) (on the 1 that gave a value). No scored case had Rh or Ir.", "enthalpy_at_25_°C_eV": {"CCSD(T)": 13.14, "ωB97M-V": 8.84, "ωB97M(2)": 12.1}}}, "doses": [{"dose": "TiCpCl3", "sum": "5 TiCpCl3(g) + 21/2 Si* → Ti5Si3(s) + 5 cyclo[CCCCHCH]* + 15/2 SiCl2(g) + 15 H*", "steps": [{"step": "TiCpCl3(g) → TiCpCl3*", "times": "5", "rev-vdW-DF2": [-2.57, 0.0, 3.7, 3.7, 3.7], "r²SCAN+rVV10": [-2.69, 0.0, 3.7, 3.7, 3.7], "optB88-vdW": [-2.6, 0.0, 3.7, 3.7, 3.7], "RPBE": [-1.03, 0.0, 3.7, 3.7, 3.7]}, {"step": "TiCpCl3* → TiCpCl2* + Cl*, with no saddle by assumption", "times": "5", "note": "Many starts of TiCpCl3* fell apart as they relaxed on the learned potential PET-MAD, so the simulation lets it split and rejoin with no saddle, beside any path that has one. DFT didn't test that.", "reaction_energy_eV": {"rev-vdW-DF2": -2.63, "r²SCAN+rVV10": -2.61, "optB88-vdW": -2.4, "RPBE": -1.79}}, {"step": "TiCpCl2* → TiCpCl* + Cl*", "times": "5", "rev-vdW-DF2": [-0.6, 0.41, 8.7, 9.4, 9.9], "r²SCAN+rVV10": [-0.71, 0.35, 9.4, 10.0, 10.4], "optB88-vdW": [-0.6, 0.37, 9.1, 9.7, 10.2], "RPBE": [-0.51, 0.35, 9.4, 10.0, 10.4], "bonds_at_the_saddle": "Ti–Cl 3.27 Å", "log10_prefactor": 13.0}, {"step": "TiCpCl* → Ti(Cp)* + Cl*", "times": "5", "rev-vdW-DF2": [-0.61, 0.44, 7.8, 8.8, 9.4], "r²SCAN+rVV10": [-0.62, 0.5, 7.1, 8.2, 9.0], "optB88-vdW": [-0.65, 0.42, 8.0, 8.9, 9.6], "RPBE": [-1.1, 0.11, 11.3, 11.7, 11.9], "bonds_at_the_saddle": "Ti–Cl 2.80 Å", "log10_prefactor": 12.6}, {"step": "Ti(Cp)* → Ti(cyclo[CCHCHCHCH])* + H*", "times": "5", "rev-vdW-DF2": [-0.74, 5.8, 6.9, 7.7], "r²SCAN+rVV10": [-0.78, 0.84, 5.1, 6.4, 7.3], "optB88-vdW": [-0.58, 0.88, 4.6, 6.0, 6.9], "RPBE": [-0.17, 1.09, 2.4, 4.2, 5.4], "bonds_at_the_saddle": "C–H 1.52 Å", "log10_prefactor": 13.7}, {"step": "Ti(cyclo[CCHCHCHCH])* → Ti* + cyclo[CCHCHCHCH]*", "times": "5", "rev-vdW-DF2": [0.32, 0.75, 4.6, 5.9, 6.9], "r²SCAN+rVV10": [0.43, 0.9, 3.0, 4.6, 5.8], "optB88-vdW": [0.36, 0.74, 4.7, 6.1, 7.1], "RPBE": [0.55, 0.95, 2.5, 4.3, 5.5], "bonds_at_the_saddle": "Ti–C 3.96 Å", "log10_prefactor": 12.6}, {"step": "cyclo[CCHCHCHCH]* → cyclo[CCCHCHCH]* + H*", "times": "5", "rev-vdW-DF2": [-1.62, 0.3, 10.9, 11.2, 11.5], "r²SCAN+rVV10": [-1.73, 0.31, 10.7, 11.1, 11.4], "optB88-vdW": [-1.61, 0.34, 10.4, 10.8, 11.1], "RPBE": [-1.49, 0.37, 10.1, 10.6, 10.9], "bonds_at_the_saddle": "C–H 1.44 Å", "log10_prefactor": 13.8}, {"step": "cyclo[CCCHCHCH]* → cyclo[CCCCHCH]* + H*", "times": "5", "rev-vdW-DF2": [-0.99, 1.29, 0.8, 2.9, 4.4], "r²SCAN+rVV10": [-1.05, 1.36, 0.0, 2.2, 3.8], "optB88-vdW": [-0.93, 1.37, -0.1, 2.2, 3.8], "RPBE": [-0.78, 1.44, -0.9, 1.5, 3.3], "bonds_at_the_saddle": "C–H 1.68 Å", "log10_prefactor": 14.2}, {"step": "Ti* → Ti(s)", "times": "5", "reaction_energy_eV": {"rev-vdW-DF2": 0.0, "r²SCAN+rVV10": -0.03, "optB88-vdW": -0.03, "RPBE": 0.03}}, {"step": "Ti(s) + Si* → TiSi(s)", "times": "5", "reaction_energy_eV": {"rev-vdW-DF2": -1.29, "r²SCAN+rVV10": -1.45, "optB88-vdW": -1.22, "RPBE": -1.39}}, {"step": "5/2 TiSi(s) → 1/2 Ti5Si3(s) + Si*", "times": "2", "reaction_energy_eV": {"rev-vdW-DF2": 0.51, "r²SCAN+rVV10": 0.6, "optB88-vdW": 0.47, "RPBE": 0.6}}, {"step": "Cl* + Si* → SiCl*", "times": "15/2", "rev-vdW-DF2": [1.47, 1.53, -2.9, -0.1, 1.9], "r²SCAN+rVV10": [1.6, 1.68, -4.5, -1.4, 0.8], "optB88-vdW": [1.46, 1.49, -2.5, 0.3, 2.2], "RPBE": [1.27, 1.33, -0.8, 1.6, 3.4], "bonds_at_the_saddle": "Si–Cl 2.59 Å", "log10_prefactor": 13.3}, {"step": "SiCl* + Cl* → SiCl2*", "times": "15/2", "rev-vdW-DF2": [0.86, 1.5, -3.2, -0.4, 1.5], "r²SCAN+rVV10": [0.87, 1.5, -3.3, -0.5, 1.5], "optB88-vdW": [0.82, 1.42, -2.3, 0.3, 2.1], "RPBE": [0.66, 1.11, 0.9, 3.0, 4.5], "bonds_at_the_saddle": "Si–Cl 3.13 Å", "log10_prefactor": 12.7}, {"step": "SiCl2* → SiCl2(g)", "times": "15/2", "rev-vdW-DF2": [3.59, 3.59, -19.8, -13.3, -8.8], "r²SCAN+rVV10": [3.9, 3.9, -23.1, -16.0, -11.1], "optB88-vdW": [3.53, 3.53, -19.1, -12.8, -8.3], "RPBE": [2.58, 2.58, -9.0, -4.4, -1.2], "log10_prefactor": 18.3}]}, {"dose": "Si2H6", "sum": "5 cyclo[CCCCHCH]* + 31/2 Si2H6(g) + 15 H* → 5 cyclo[CH(SiH3)CHCHCHCH](g) + 8 H2(g) + 31/2 SiH4(g) + 21/2 Si*", "steps": [{"step": "Si2H6(g) → Si2H6*", "times": "31/2", "rev-vdW-DF2": [-2.52, 0.0, 5.0, 5.0, 4.9], "r²SCAN+rVV10": [-2.66, 0.0, 5.0, 5.0, 4.9], "optB88-vdW": [-2.42, 0.0, 5.0, 5.0, 4.9], "RPBE": [-1.68, 0.0, 5.0, 5.0, 4.9]}, {"step": "Si2H6* → SiH3SiH2* + H*, with no saddle by assumption", "times": "31/2", "note": "Many starts of Si2H6* fell apart as they relaxed on the learned potential PET-MAD, so the simulation lets it split and rejoin with no saddle, beside any path that has one. DFT didn't test that.", "reaction_energy_eV": {"rev-vdW-DF2": -1.43, "r²SCAN+rVV10": -1.51, "optB88-vdW": -1.38, "RPBE": -1.13}}, {"step": "SiH3SiH2* → SiH2* + SiH3*", "times": "31/2", "rev-vdW-DF2": [-1.0, 0.58, 7.2, 8.2, 8.9], "r²SCAN+rVV10": [-1.01, 0.65, 6.4, 7.6, 8.4], "optB88-vdW": [-0.93, 0.6, 7.0, 8.0, 8.8], "RPBE": [-0.76, 0.66, 6.3, 7.5, 8.3], "bonds_at_the_saddle": "Si–Si 4.28 Å", "log10_prefactor": 13.3}, {"step": "SiH2* → SiH* + H*", "times": "21/2", "rev-vdW-DF2": [-0.86, 0.38, 9.8, 10.5, 10.9], "r²SCAN+rVV10": [-0.9, 0.35, 10.1, 10.7, 11.1], "optB88-vdW": [-0.84, 0.41, 9.5, 10.2, 10.7], "RPBE": [-0.8, 0.33, 10.3, 10.9, 11.3], "bonds_at_the_saddle": "Si–H 2.12 Å", "log10_prefactor": 13.8}, {"step": "SiH* → Si* + H*", "times": "21/2", "rev-vdW-DF2": [-0.9, 0.25, 10.6, 11.0, 11.3], "r²SCAN+rVV10": [-0.99, 0.23, 10.7, 11.1, 11.4], "optB88-vdW": [-0.88, 0.27, 10.3, 10.7, 11.1], "RPBE": [-0.83, 0.26, 10.5, 10.9, 11.2], "bonds_at_the_saddle": "Si–H 2.11 Å", "log10_prefactor": 13.2}, {"step": "cyclo[CCCCHCH]* + H* → cyclo[CCCHCHCH]*", "times": "5", "rev-vdW-DF2": [0.99, 2.27, -10.6, -6.4, -3.4], "r²SCAN+rVV10": [1.05, 2.41, -12.0, -7.6, -4.5], "optB88-vdW": [0.93, 2.3, -10.9, -6.6, -3.6], "RPBE": [0.78, 2.22, -10.0, -5.9, -3.0], "bonds_at_the_saddle": "C–H 1.68 Å", "log10_prefactor": 13.6}, {"step": "cyclo[CCCHCHCH]* + H* → cyclo[CCHCHCHCH]*", "times": "5", "rev-vdW-DF2": [1.62, 1.91, -6.7, -3.2, -0.8], "r²SCAN+rVV10": [1.73, 2.04, -8.1, -4.3, -1.7], "optB88-vdW": [1.61, 1.95, -7.1, -3.6, -1.0], "RPBE": [1.49, 1.86, -6.1, -2.7, -0.3], "bonds_at_the_saddle": "C–H 1.44 Å", "log10_prefactor": 13.6}, {"step": "cyclo[CCHCHCHCH]* + H* → (Cp)*", "times": "5", "rev-vdW-DF2": [0.9, 1.66, -4.7, -1.6, 0.6], "r²SCAN+rVV10": [1.01, 1.79, -6.0, -2.7, -0.4], "optB88-vdW": [0.83, 1.65, -4.6, -1.5, 0.7], "RPBE": [0.69, 1.54, -3.4, -0.5, 1.5], "bonds_at_the_saddle": "C–H 1.53 Å", "log10_prefactor": 13.0}, {"step": "(Cp)* + SiH2* → cyclo[CH(SiH2)CHCHCHCH]*", "times": "5", "rev-vdW-DF2": [1.04, 1.38, -1.4, 1.1, 2.9], "r²SCAN+rVV10": [0.99, 1.32, -0.8, 1.7, 3.4], "optB88-vdW": [0.94, 1.4, -1.7, 0.9, 2.7], "RPBE": [0.57, 1.3, -0.5, 1.8, 3.5], "bonds_at_the_saddle": "Si–C 2.42 Å", "log10_prefactor": 13.3}, {"step": "cyclo[CH(SiH2)CHCHCHCH]* + H* → cyclo[CH(SiH3)CHCHCHCH]*, with no saddle by assumption", "times": "5", "note": "Many starts of cyclo[CH(SiH3)CHCHCHCH]* fell apart as they relaxed on the learned potential PET-MAD, so the simulation lets it split and rejoin with no saddle, beside any path that has one. DFT didn't test that.", "reaction_energy_eV": {"rev-vdW-DF2": 1.32, "r²SCAN+rVV10": 1.37, "optB88-vdW": 1.27, "RPBE": 0.93}}, {"step": "cyclo[CH(SiH3)CHCHCHCH]* → cyclo[CH(SiH3)CHCHCHCH](g)", "times": "5", "rev-vdW-DF2": [2.68, 2.68, -10.0, -5.1, -1.7], "r²SCAN+rVV10": [2.84, 2.84, -11.8, -6.6, -3.0], "optB88-vdW": [2.58, 2.58, -9.0, -4.3, -1.0], "RPBE": [1.64, 1.64, 1.1, 4.0, 6.1], "log10_prefactor": 18.4}, {"step": "SiH3* + H* → SiH4*, with no saddle by assumption", "times": "31/2", "note": "Many starts of SiH4* fell apart as they relaxed on the learned potential PET-MAD, so the simulation lets it split and rejoin with no saddle, beside any path that has one. DFT didn't test that.", "reaction_energy_eV": {"rev-vdW-DF2": 1.04, "r²SCAN+rVV10": 1.08, "optB88-vdW": 1.04, "RPBE": 0.99}}, {"step": "SiH4* → SiH4(g)", "times": "31/2", "rev-vdW-DF2": [2.4, 2.4, -8.9, -4.5, -1.4], "r²SCAN+rVV10": [2.57, 2.57, -10.7, -6.0, -2.7], "optB88-vdW": [2.27, 2.27, -7.5, -3.3, -0.4], "RPBE": [1.66, 1.66, -0.9, 2.1, 4.2], "log10_prefactor": 16.6}, {"step": "2 H* → H2*", "times": "8", "rev-vdW-DF2": [2.3, 2.41, -12.1, -7.6, -4.4], "r²SCAN+rVV10": [2.49, 2.59, -14.1, -9.2, -5.8], "optB88-vdW": [2.28, 2.4, -12.1, -7.5, -4.4], "RPBE": [2.16, 2.29, -10.9, -6.5, -3.5], "bonds_at_the_saddle": "H–H 0.84 Å", "log10_prefactor": 13.6}, {"step": "H2* → H2(g)", "times": "8", "rev-vdW-DF2": [0.38, 0.38, 10.9, 11.4, 11.8], "r²SCAN+rVV10": [0.42, 0.42, 10.5, 11.1, 11.5], "optB88-vdW": [0.36, 0.36, 11.2, 11.7, 12.0], "RPBE": [0.17, 0.17, 13.0, 13.1, 13.1], "log10_prefactor": 14.8}]}]}, "competing_reactions": {"fastest_steps_of_each_reactant_and_ligand": {"TiCpCl3*": [{"step": "TiCpCl3* → TiCpCl2* + Cl*", "note": "Its top isn't a converged saddle, but is held where a learned potential's was.", "rev-vdW-DF2": [-2.63, 0.01, 12.1, 12.1, 12.1], "r²SCAN+rVV10": [-2.61, 0.01, 12.1, 12.1, 12.1], "optB88-vdW": [-2.4, 0.01, 12.2, 12.2, 12.2], "RPBE": [-1.79, 0.0, 12.3, 12.3, 12.3], "log10_prefactor": 12.2}, {"step": "TiCpCl3* → Ti(cyclo[CCHCHCHCH])Cl3* + H*", "note": "Its lowest proposed path had no saddle. Any further barrier is the height of a pose on that path over the lowest one.", "rev-vdW-DF2": [-2.32, 6.0, 7.2, 8.0], "r²SCAN+rVV10": [-2.31, 0.76, 6.2, 7.3, 8.1], "optB88-vdW": [-2.06, 6.1, 7.2, 8.1], "RPBE": [-1.33, 0.84, 5.4, 6.7, 7.6], "log10_prefactor": 14.0}, {"step": "TiCpCl3* → TiCl3* + (Cp)*", "rev-vdW-DF2": [-1.88, 1.34, -0.1, 2.3, 4.0], "r²SCAN+rVV10": [-1.84, 1.42, -0.9, 1.6, 3.4], "optB88-vdW": [-1.69, 1.3, 0.3, 2.6, 4.2], "RPBE": [-1.31, 1.49, -1.7, 1.0, 2.9], "bonds_at_the_saddle": "Ti–C 2.25 Å", "log10_prefactor": 14.0}, {"step": "TiCpCl3* → TiCpCl3(g)", "rev-vdW-DF2": [2.57, 2.57, -8.2, -3.6, -0.4], "r²SCAN+rVV10": [2.69, 2.69, -9.5, -4.7, -1.4], "optB88-vdW": [2.6, 2.6, -8.5, -3.9, -0.7], "RPBE": [1.03, 1.03, 8.1, 9.9, 11.0], "log10_prefactor": 19.0}], "Si2H6*": [{"step": "Si2H6* → SiH3SiH2* + H*, with no saddle by assumption", "values": "as above"}, {"step": "Si2H6* → 2 SiH3*", "note": "Its lowest proposed path had no saddle. Any further barrier is the height of a pose on that path over the lowest one.", "rev-vdW-DF2": [-1.79, 0.0, 11.9, 11.8, 11.7], "r²SCAN+rVV10": [-1.86, 0.0, 11.6, 11.5, 11.4], "optB88-vdW": [-1.7, 0.01, 10.9, 10.9, 11.0], "RPBE": [-1.4, 0.29, 7.8, 8.4, 8.8], "log10_prefactor": 11.8}, {"step": "Si2H6* → SiH3SiH2* + H*", "rev-vdW-DF2": [-1.43, 0.27, 10.4, 10.9, 11.2], "r²SCAN+rVV10": [-1.51, 0.29, 10.1, 10.7, 11.0], "optB88-vdW": [-1.38, 0.29, 10.2, 10.7, 11.0], "RPBE": [-1.13, 0.31, 9.9, 10.5, 10.9], "bonds_at_the_saddle": "Si–H 1.96 Å", "log10_prefactor": 13.2}, {"step": "Si2H6* → Si2H6(g)", "rev-vdW-DF2": [2.52, 2.52, -10.0, -5.3, -2.1], "r²SCAN+rVV10": [2.66, 2.66, -11.4, -6.5, -3.1], "optB88-vdW": [2.42, 2.42, -8.9, -4.4, -1.3], "RPBE": [1.68, 1.68, -1.0, 2.1, 4.2], "log10_prefactor": 16.9}], "(Cp)*": [{"step": "(Cp)* → cyclo[CCHCHCHCH]* + H*", "rev-vdW-DF2": [-0.9, 0.76, 6.1, 7.3, 8.1], "r²SCAN+rVV10": [-1.01, 0.78, 5.9, 7.1, 8.0], "optB88-vdW": [-0.83, 0.82, 5.4, 6.8, 7.7], "RPBE": [-0.69, 0.85, 5.1, 6.5, 7.4], "bonds_at_the_saddle": "C–H 1.53 Å", "log10_prefactor": 14.0}]}, "the_precursor_alone": {"about": "One dose and purge of the precursor on the clean face at 400 °C, in rev-vdW-DF2's simulation.", "gases_given_off_less_taken_up_per_nm2": {"H2(g)": 4.7, "TiCpCl3(g)": -3.9, "TiCl4(g)": 2.8, "TiCl3(g)": 0.066}, "left_on_each_nm2": {"cyclo[CCCCHCH]*": 3.8, "H*": 2.1, "Ti*": 0.93}, "one_of_its_routes": "TiCpCl3(g) → 3/4 TiCl4(g) + 1/4 Ti* + cyclo[CCCCHCH]* + 3/2 H2(g)", "steps": [{"step": "TiCpCl3(g) → TiCpCl3*", "values": "as above"}, {"step": "TiCpCl3* → TiCpCl2* + Cl*, with no saddle by assumption", "values": "as above"}, {"step": "TiCpCl2* → TiCpCl* + Cl*", "values": "as above"}, {"step": "TiCpCl* → Ti(Cp)* + Cl*", "values": "as above"}, {"step": "Ti(Cp)* → Ti(cyclo[CCHCHCHCH])* + H*", "values": "as above"}, {"step": "Ti(cyclo[CCHCHCHCH])* → Ti* + cyclo[CCHCHCHCH]*", "values": "as above"}, {"step": "cyclo[CCHCHCHCH]* → cyclo[CCCHCHCH]* + H*", "values": "as above"}, {"step": "cyclo[CCCHCHCH]* → cyclo[CCCCHCH]* + H*", "values": "as above"}, {"step": "Ti* + Cl* → TiCl*", "times": "3/4", "rev-vdW-DF2": [0.4, 0.86, 4.0, 5.6, 6.7], "r²SCAN+rVV10": [0.39, 0.9, 3.6, 5.3, 6.5], "optB88-vdW": [0.36, 0.82, 4.5, 6.0, 7.1], "RPBE": [0.2, 0.74, 5.3, 6.7, 7.6], "bonds_at_the_saddle": "Ti–Cl 2.94 Å", "log10_prefactor": 13.2}, {"step": "TiCl* + Cl* → TiCl2*", "times": "3/4", "rev-vdW-DF2": [0.51, 0.85, 4.0, 5.6, 6.7], "r²SCAN+rVV10": [0.51, 0.89, 3.6, 5.3, 6.4], "optB88-vdW": [0.47, 0.8, 4.6, 6.1, 7.1], "RPBE": [0.37, 0.74, 5.2, 6.6, 7.5], "bonds_at_the_saddle": "Ti–Cl 2.83 Å", "log10_prefactor": 13.1}, {"step": "TiCl2* + Cl* → TiCl3*", "times": "3/4", "rev-vdW-DF2": [0.57, 0.94, 3.1, 4.8, 6.0], "r²SCAN+rVV10": [0.56, 0.98, 2.7, 4.5, 5.8], "optB88-vdW": [0.53, 0.9, 3.5, 5.2, 6.4], "RPBE": [0.45, 0.88, 3.7, 5.4, 6.5], "bonds_at_the_saddle": "Ti–Cl 2.91 Å", "log10_prefactor": 13.1}, {"step": "TiCl3* + Cl* → TiCl4*, with no saddle by assumption", "times": "3/4", "note": "Many starts of TiCl4* fell apart as they relaxed on the learned potential PET-MAD, so the simulation lets it split and rejoin with no saddle, beside any path that has one. DFT didn't test that.", "reaction_energy_eV": {"rev-vdW-DF2": 2.29, "r²SCAN+rVV10": 2.37, "optB88-vdW": 2.17, "RPBE": 1.97}}, {"step": "TiCl4* → TiCl4(g)", "times": "3/4", "rev-vdW-DF2": [2.75, 2.75, -11.5, -6.6, -3.2], "r²SCAN+rVV10": [2.92, 2.92, -13.4, -8.1, -4.5], "optB88-vdW": [2.77, 2.77, -11.8, -6.8, -3.4], "RPBE": [1.37, 1.37, 3.1, 5.5, 7.1], "log10_prefactor": 17.6}, {"step": "2 H* → H2*", "times": "3/2", "values": "as above"}, {"step": "H2* → H2(g)", "times": "3/2", "values": "as above"}]}, "by_thermodynamics": {"about": "Each reactant's most favourable overall reaction by itself or with the film, whatever its rate, among the calculated solids and this network's gases, by rev-vdW-DF2's free energy at 300 °C.", "TiCpCl3": {"reaction": "32/5 Ti5Si3(s) + TiCpCl3(g) → 24/5 Ti5Si4(s) + 3/2 TiCl2(s) + 5/2 TiH2(s) + 5 TiC(s)", "electronic energy, and free energy at 200, 300 and 400 °C with each gas at 1 bar, in eV": {"rev-vdW-DF2": [-9.52, -8.27, -7.92, -7.57], "r²SCAN+rVV10": [-9.93, -8.68, -8.33, -7.98], "optB88-vdW": [-10.07, -8.82, -8.47, -8.12], "RPBE": [-4.8, -3.56, -3.21, -2.85]}, "agreement": "The functionals agree on the sign at 300 °C, where they differ by up to 5.26 eV, or 75% of its mean size."}, "Si2H6": {"reaction": "22/5 Ti5Si3(s) + Si2H6(g) → 19/5 Ti5Si4(s) + 3 TiH2(s)", "electronic energy, and free energy at 200, 300 and 400 °C with each gas at 1 bar, in eV": {"rev-vdW-DF2": [-5.29, -3.89, -3.62, -3.34], "r²SCAN+rVV10": [-5.41, -4.01, -3.74, -3.46], "optB88-vdW": [-5.2, -3.79, -3.52, -3.24], "RPBE": [-3.44, -2.04, -1.76, -1.49]}, "agreement": "The functionals agree on the sign at 300 °C, where they differ by up to 1.98 eV, or 63% of its mean size."}}, "decomposition_in_the_gas": {"method": "Single points in Gaussian bases in our DFT code, on PBE0-D3(BJ) structures, for the single steps that a search with the learned potential OrbMol-v2 found likeliest. Saddles have transition-state theory's rates, and bonds that break without one a ceiling, from rejoining at every collision. The rates are for 10 Pa of the vapour in 100 Pa of N2, and are forward ones alone, so less is lost where the products rejoin. Surfaces, chains and routes of several steps aren't counted, and can be far faster. Against 5 measured rates of silanes' and aluminium alkyls' eliminations at high pressure, the rates were off by a mean factor of 18.1 in ωB97M-V, 19.8 in PBE0-D3(BJ) and 86.0 in r²SCAN-D4. As free-energy barriers, in ωB97M-V, 8 differences between them of over 0.2 eV (0.68 on average) were 29% off, and 100% had the right sign. So ωB97M-V missed our pass mark (tenfold, with differences under 50% off and 85% right in sign). No transition metal's rate was checked, nor the slowing at low pressure. These rates aren't in the simulation.", "TiCpCl3": {"fastest_at_400_°C": "TiCpCl3 → TiCl3 + Cp", "doubts": ["Some of these results are doubtful; see the notes after them."], "log10 of a ceiling on the calculated channels' forward rate per second at 200, 300 and 400 °C": {"ωB97M-V": [-12.3, -6.8, -3.0], "PBE0-D3(BJ)": [-13.6, -7.9, -3.9], "r²SCAN-D4": [-15.0, -9.1, -4.9], "ωB97M(2)": [-17.0, -10.7, -6.3], "CCSD(T)": [-16.8, -10.5, -6.1]}, "notes_on_the_results": {"doubts": ["ωB97M-V's energy of TiCpCl3 → TiCl3 + Cp is 40 kJ/mol below CCSD(T)'s 346 (both electronic), so the main value is unsure."]}}, "Si2H6": {"fastest_at_400_°C": "Si2H6 → SiH4 + SiH2", "doubts": ["Some of these results are doubtful; see the notes after them."], "log10 of the calculated channels' forward rate per second at 200, 300 and 400 °C": {"ωB97M-V": [-7.6, -3.8, -1.2], "PBE0-D3(BJ)": [-9.8, -5.4, -2.5], "r²SCAN-D4": [-9.9, -5.5, -2.6], "ωB97M(2)": [-8.0, -4.1, -1.5], "CCSD(T)": [-8.0, -4.1, -1.5]}, "notes_on_the_results": {"doubts": ["This molecule is one of the check's. At 327 °C and high pressure, ωB97M-V's rate for single molecules is 25 times too fast."]}}}}, "simulated_growth": {"about": "Simulated every 25 °C. Growth is the metal's atoms a nm² in the last cycle, and counts from 0.15. It's unlimited, as in chemical vapour deposition, if it's over 30 or if a dose of the precursor by itself still deposits over a quarter as much after 200 to 1,900 s of it, on the shared steps, which lack any traps or routes that this cycle's add. That deposit may then still be changing, by tenfold or more. What one reactant deposits otherwise is named at about that share, and etching is a net loss of the metal. Such rates assume an endless supply of gas. Self-limited growth needn't be saturated, since the cycle may clear the residues that stop a reactant by itself. A window is where growth is self-limited, the metal's share of the deposit is within 9 at.% of the film's, the precursor doesn't go on depositing with its residues, and no foreign solid is named. One is named only if it's favoured at the end of every dose (in unlimited growth, of the precursor's), among the elements and the incomplete set of compounds, nearly all binary, that were calculated. The face also has to hold over one atom a nm² of each of its foreign elements, even if only in whole ligands, so a solid may be favoured within a window too. Of several, the one that gains most for each of its atoms is named, though another may be more stable. All four functionals put every checked deposition from a halide, a carbonyl or RuO4 too far uphill, by about half of its enthalpy's mean size, so a lack of growth, or etching, may be false even where they agree.", "doubt": "The precursor's carbon has no sink in the model's main runs, so any that stays shuts the face, and limits the growth by assumption. A lack of deposition by the precursor alone, or a window's upper end, is therefore no sign that it's stable. In the other limit, if its carbon can also become graphite with no barrier, which may be too easy, the precursor alone still stops up to 650 °C in rev-vdW-DF2. Other residues, or fragments that don't reach bare C, can still shut the face, so that is no sign of stability either.", "rev-vdW-DF2": {"outcomes": {"50 to 200 °C": "no growth of Ti5Si3", "225 to 650 °C": "no growth of Ti5Si3, with solid SiC favoured"}, "°C": [100, 150, 200, 250, 300, 350, 400], "Ti in a cycle": [0, 0.0054, 0.0086, 0, 0, 0, 0], "Si in a cycle": [0, 0.011, 0.017, 0, 0, 0, 0], "Ti from the precursor alone, with no sink for its carbon": [0, 0, 0, 0, 0, 0, 0], "Ti from the precursor alone, if its residues can form solids, and its carbon graphite, with no barrier": [0, 0, 0, 0, 0, 0, 0.017], "still_changing_in_the_last_cycle": "125 to 150 and 325 °C", "C left in broken ligands by its first dose": [7.5, 7.2, 7.1, 6.8, 6.6, 11, 19], "at_400_°C_where_the_cycles_give_no_growth": {"left_on_each_nm2": {"Si*": 17, "cyclo[CCCCHCH]*": 3.4, "H*": 2.1, "C*": 0.88}}}, "r²SCAN+rVV10": {"outcomes": {"50 to 250 °C": "no growth of Ti5Si3", "275 to 650 °C": "no growth of Ti5Si3, with solid SiC favoured"}, "°C": [100, 150, 200, 250, 300, 350, 400], "Ti in a cycle": [0, 0, 0.0067, 0, 0, 0, 0], "Si in a cycle": [0, 0.012, 0.013, 0, 0, 0, 0], "Ti from the precursor alone, with no sink for its carbon": [0, 0, 0, 0, 0, 0, 0], "Ti from the precursor alone, if its residues can form solids, and its carbon graphite, with no barrier": [0, 0, 0, 0, 0, 0, 0], "still_changing_in_the_last_cycle": "175 to 225 °C", "C left in broken ligands by its first dose": [7.5, 7.0, 7.1, 7.2, 6.2, 6.4, 11], "at_400_°C_where_the_cycles_give_no_growth": {"left_on_each_nm2": {"Si*": 17, "cyclo[CCCCHCH]*": 3.7, "H*": 2.1, "C*": 0.35}, "most_limiting_step": "The face is still slowly filling with C, of which the doses remove less than they bring."}}, "optB88-vdW": {"outcomes": {"50 to 225 °C": "no growth of Ti5Si3", "250 to 650 °C": "no growth of Ti5Si3, with solid SiC favoured"}, "°C": [100, 150, 200, 250, 300, 350, 400], "Ti in a cycle": [0, 0, 0, 0, 0, 0, 0], "Si in a cycle": [0, 0.0072, 0, 0.0075, 0, 0, 0], "Ti from the precursor alone, with no sink for its carbon": [0, 0, 0, 0, 0, 0, 0], "Ti from the precursor alone, if its residues can form solids, and its carbon graphite, with no barrier": [0, 0, 0, 0, 0, 0, 0], "C left in broken ligands by its first dose": [7.5, 7.1, 7.2, 7.0, 6.6, 8.5, 20], "at_400_°C_where_the_cycles_give_no_growth": {"left_on_each_nm2": {"Si*": 17, "cyclo[CCCCHCH]*": 3.8, "H*": 2.0, "C*": 0.42}}}, "RPBE": {"outcomes": {"50 to 300 °C": "no growth of Ti5Si3", "325 to 650 °C": "no growth of Ti5Si3, with solid SiC favoured"}, "°C": [100, 150, 200, 250, 300, 350, 400], "Ti in a cycle": [0, 0.12, 0, 0, 0, 0, 0], "Si in a cycle": [0, 0.24, 0, 0, 0, 0, 0], "Ti from the precursor alone, with no sink for its carbon": [0, 0, 0, 0, 0, 0, 0], "Ti from the precursor alone, if its residues can form solids, and its carbon graphite, with no barrier": [0, 0, 0, 0, 0, 0, 0], "still_changing_in_the_last_cycle": "75 and 125 to 175 °C", "earlier_cycles_that_did_grow_where_the_last_doesn't,_if_ten_or_more": {"150 °C": 39, "175 °C": 20}, "C left in broken ligands by its first dose": [5.3, 5.4, 5.5, 6.2, 8.5, 11, 11], "at_400_°C_where_the_cycles_give_no_growth": {"left_on_each_nm2": {"Si*": 17, "H*": 1.7, "C*": 1.7, "cyclo[CCCCHCH]*": 1.3}}}, "rev-vdW-DF2, if every adsorbate crowds every other": {"50 to 125 °C": "no growth of Ti5Si3, with solid TiH2 favoured", "150 to 225 °C": "no growth of Ti5Si3", "250 to 475 °C": "no growth of Ti5Si3, with solid SiC favoured", "500 °C": "no growth of Ti5Si3, with solid C favoured", "525 to 650 °C": "no growth of Ti5Si3, with solid SiC favoured"}, "rev-vdW-DF2, if a metal atom can join or leave the film with one halogen, as at a kink": {"50 to 200 °C": "no growth of Ti5Si3", "225 to 650 °C": "no growth of Ti5Si3, with solid SiC favoured"}}, "one_simulated_cycle": {"about": "Cycle 100 of rev-vdW-DF2's simulation at 400 °C, on each nm². Only the largest amounts are given.", "doses": [{"dose": "TiCpCl3", "gases_given_off_less_taken_up": {}, "left_after_its_purge": {"Si*": 17, "cyclo[CCCCHCH]*": 3.4, "H*": 2.1, "C*": 0.88, "CHCHC*": 0.52, "C2*": 0.079}, "change_in_solids": {}}, {"dose": "Si2H6", "gases_given_off_less_taken_up": {}, "left_after_its_purge": {"Si*": 17, "cyclo[CCCCHCH]*": 3.4, "H*": 2.1, "C*": 0.88, "CHCHC*": 0.52, "C2*": 0.079}, "change_in_solids": {}}]}, "simulated_window_up_to_400_°C": {"rev-vdW-DF2": "none", "r²SCAN+rVV10": "none", "optB88-vdW": "none", "RPBE": "none", "agreement": "No functional has one.", "rev-vdW-DF2, if every adsorbate crowds every other": "none", "rev-vdW-DF2, if a metal atom can join or leave the film with one halogen, as at a kink": "none"}}